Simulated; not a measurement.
{"formula": "MgZn2Se3", "space_group": "Cc", "property": "dielectric response", "method": {"name": "r²SCAN perturbation theory, at 0 K", "program": "dft", "known_error": "In our tests against measurements, in r²SCAN, electronic permittivities of main-group and closed-shell compounds were typically 4% too high (65 crystals), and static ones under 20 were 4% off (85, mostly measured at room temperature)."}, "notes": ["The indices and the reflectance, at normal incidence, hold well below the gap and above the vibrations, and the polarisability is by Clausius and Mossotti's relation. A single permittivity is a mean over directions, and the single index and the reflectance follow from the mean electronic permittivity. The principal indices are listed lowest first, and the birefringence is their spread.", "Tensors have x along a and y in the plane of a and b, and a Born tensor is that of the atom at its site's listed position, with a row for each direction of the field. An element's sites are numbered in the structure's order.", "The listed frequencies are harmonic, at Γ and transverse, with each degenerate set given once. Stability away from Γ wasn't calculated.", "The static permittivity is for a cell that keeps its shape, so it leaves out any part from a piezoelectric strain.", "The remaining notes are on the crystal's structure and ground state.", "The gap in r²SCAN is typically 20 to 30% too narrow, by our tests."], "caution": "Some of these results are doubtful; see the notes after them.", "structure": {"cell": {"a": 7.051, "b": 12.238, "c": 7.042, "beta": 109.34}, "sites": [["Mg", "4a", 0, 0.0856, 0], ["Zn", "4a", 0.0007, 0.2527, 0.5005], ["Zn", "4a", 0.0019, 0.4172, 0.0005], ["Se", "4a", 0.37, 0.411, 0.1162], ["Se", "4a", 0.3714, 0.2432, 0.629], ["Se", "4a", 0.3861, 0.0824, 0.1296]], "relaxed_in": "r²SCAN", "starting_structure": "a calculated one from the Alexandria database"}, "values": {"static_permittivity": 8.48, "electronic_permittivity": 5.56, "ionic_permittivity": 2.91, "refractive_index": 2.36, "principal_refractive_indices": [2.355, 2.355, 2.366], "birefringence": 0.011, "reflectance_below_the_gap": 0.164, "electronic_polarisability_Å3_per_formula_unit": 20.6, "static_permittivity_tensor": [[8.46, 0, -0.01], [0, 8.44, 0], [-0.01, 0, 8.53]], "electronic_permittivity_tensor": [[5.56, 0, -0.02], [0, 5.54, 0], [-0.02, 0, 5.59]], "born_charges_e": [{"site": "Mg", "mean": 1.93, "tensor": [[1.94, -0.01, 0.06], [-0.01, 1.98, -0.1], [0.05, 0.09, 1.88]]}, {"site": "Zn1", "mean": 2.05, "tensor": [[2.02, 0.09, 0.09], [-0.15, 2.05, -0.09], [0.09, 0.09, 2.08]]}, {"site": "Zn2", "mean": 2.04, "tensor": [[2.06, 0.11, -0.14], [-0.14, 2.0, -0.02], [-0.14, 0.01, 2.07]]}, {"site": "Se1", "mean": -1.99, "tensor": [[-2.07, 0.08, -0.01], [0.07, -2.05, -0.07], [-0.05, -0.03, -1.86]]}, {"site": "Se2", "mean": -2.02, "tensor": [[-2.04, 0.11, -0.08], [0.07, -1.93, -0.08], [-0.08, -0.02, -2.09]]}, {"site": "Se3", "mean": -2.01, "tensor": [[-1.91, 0.03, 0.08], [0.01, -2.03, -0.03], [0.12, 0, -2.07]]}], "infrared_active_frequencies_cm-1": [55, 56, 70, 73, 77, 82, 98, 99, 103, 104, 161, 163, 167, 170, 173, 192, 194, 195, 196, 198, 201, 201, 203, 207, 209, 212, 213, 281, 282, 285, 287, 288, 299], "permittivity_that_each_adds": [0.0, 0.0, 0.0, 0.0, 0.0, 0.02, 0.02, 0.02, 0.02, 0.0, 0.0, 0.01, 0.0, 0.03, 0.0, 0.19, 0.03, 0.15, 0.52, 0.08, 0.15, 0.24, 0.03, 0.11, 0.23, 0.06, 0.12, 0.2, 0.03, 0.09, 0.26, 0.28, 0.0], "other_optical_frequencies_cm-1": [], "highest_polar_longitudinal_frequency_cm-1": 316}, "ground_state": {"method": "r²SCAN", "program": "dft", "energy_above_hull_meV_per_atom": 13, "magnetic_order": "none"}, "notes_on_the_results": {"notes": ["The k-mesh may be coarse for the vibrations. It wasn't refined further, since a small error in their forces would change the static permittivity by under 4%.", "Of the 2.91 that the ions add to the mean permittivity, 0.52 comes from the vibration at 196 cm⁻¹ (kinetic energy 50% Se and 50% Zn), 0.28 from that at 288 cm⁻¹ (81% Mg and 18% Se) and 0.26 from that at 287 cm⁻¹ (81% Mg and 19% Se). The lowest vibration that adds 0.1 or more is at 192 cm⁻¹ (51% Zn and 49% Se), and adds 0.19. The polar vibrations' mean frequency, weighted by what each adds and taken over inverse squares, is 217 cm⁻¹. That leaves out those under 170 cm⁻¹, which together add only 0.09.", "The lowest optical vibration's kinetic energy is 54% Se and 41% Zn, and the highest one's 86% Mg and 13% Se."]}, "run_times": {"this_property": ["r²SCAN DFPT Γ-point phonons, permittivity and Born charges with their ground state (12 atoms, 60 k-points, 5×5×5 k-mesh for the density and further k-points of its own for the field's response): 1.8 min on 16 vCPUs (AMD EPYC)."]}}